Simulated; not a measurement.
{"formula": "Ca2FeO4", "space_group": "I4_1/acd", "property": "band gap", "method": {"name": "HSE06, without phonons or spin–orbit coupling", "program": "dft", "known_error": "In our tests HSE06 and r²SCAN disagreed on which magnets are half-metals, as on Co₂MnSi and Co₂FeSi, and we have no test of one spin's gap against measurement."}, "notes": ["HSE06 exaggerates a metal's splitting of the spins, and can make a half-metal of one that really has no such gap, or no moments.", "The calculation keeps the crystal's symmetry, so it could miss a gap that needs orbitals or charges to order, or atoms to pair.", "The remaining notes are on the crystal's structure and ground state.", "r²SCAN+U can choose the wrong magnetic order, or give one to a crystal that really has none."], "caution": "The crystal's structure or ground state is in some doubt; see the notes after the results.", "values": {"band_gap_eV": 0.0, "gap_of_one_spin_eV": 2.26, "sizes_of_the_largest_moments_within_atomic_spheres_μB": {"Fe": 3.45}}, "structure": {"origin_choice": 2, "cell": {"a": 5.283, "c": 23.832}, "sites": [["Ca", "16d", 0, 0.25, 0.0521], ["Fe", "8a", 0, 0.25, 0.375], ["O", "16d", 0, 0.25, 0.2933], ["O", "16f", 0.2203, 0.4703, 0.125]], "relaxed_in": "r²SCAN+U (U = 2.5 eV on Fe)", "starting_structure": "a calculated one from the Alexandria database"}, "ground_state": {"method": "r²SCAN+U", "program": "dft", "energy_above_hull_meV_per_atom": 5, "band_gap_eV": 0.0, "magnetic_order": "ferromagnetic", "kind_of_order_is_decided_in_this_method": false}, "notes_on_the_results": {"notes": ["The valence and conduction bands overlap, by at least 0.25 eV.", "It is a half-metal in HSE06: the minority spin has a gap of 2.26 eV, with the Fermi level about 1.6 eV above the gap's lower edge.", "In r²SCAN+U it is a half-metal too.", "The remaining notes are on the crystal's structure and ground state.", "The magnetic order is undecided, since the lowest states are too close to rank with confidence.", "The gap depends on the order: in r²SCAN+U and on the same k-points, another state, with opposed spins and no net moment, has a gap of 0.31 eV.", "The Fe ions lie on a symmetry axis and, by a rough count from the net moment, may have their d level partly filled, and no run started from a Jahn–Teller distortion that alternates from ion to ion. So r²SCAN+U could have missed a gap that needs such a distortion, or an order of the orbitals or charges.", "The crystal comes out as a metal with its U, which suits insulators: a U favours moments, and an order of charges or orbitals that would open a gap can be missed."]}, "run_times": {"this_property": ["HSE06 single point with band energies, 3 runs (28 atoms, 75 k-points, spin-polarised): from 62 s (bands at 1 k-point) to 2.2 min (bands at 13 k-points) on 32 vCPUs (Intel Xeon), summing to 5.2 min.", "PBEsol+U single point, 6 runs (28 atoms, 9 k-points, spin-polarised): 9 to 18 s each on 4 vCPUs (Intel Xeon), summing to 90 s.", "PBEsol+U search for the lowest filling of the orbitals (28 atoms, 9 k-points, spin-polarised, light settings): 2.3 min on 4 vCPUs (Intel Xeon).", "Together these used 3.0 vCPU-hours."]}}